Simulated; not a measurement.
{"formula": "PdPt4Sb2", "space_group": "P4/mmm", "property": "Bader charges", "method": {"name": "r²SCAN, with Bader's analysis of the density", "program": "our DFT code", "known_error": "In our tests on over 100 crystals, our DFT code's and VASP's mean charges of an element differed by 0.01 e in the median, and by about 0.3 e at most, in perchlorates, where our DFT code's match a calculation with all the electrons."}, "notes": ["Sites are numbered by element in the order of the structure's list, and are given only where an element's atoms differ by 0.05 e or more.", "A Bader charge is not an oxidation state: in a salt it's usually smaller, and in an alloy it also counts how the atoms share the space.", "Our own script averages the atoms' charges, and gives any maximum of the density on a bond between two like atoms of a non-metal or metalloid to those atoms.", "Electrons between the atoms, as in an electride, count as an atom's unless the density has a maximum there.", "The values leave out spin–orbit coupling."], "values": {"mean_charges_e": {"Pd": -0.14, "Pt": -0.44, "Sb": 0.94}, "charges_of_unlike_sites_e": {"Sb1": 1.03, "Sb2": 0.86}, "mean_basin_volumes_Å3": {"Pd": 15.1, "Pt": 19.0, "Sb": 16.3}}, "structure": {"cell": {"a": 3.96, "c": 7.904}, "sites": [["Pd", "1a", 0, 0, 0], ["Pt", "4i", 0, 0.5, 0.2671], ["Sb", "1b", 0, 0, 0.5], ["Sb", "1c", 0.5, 0.5, 0]], "relaxed_in": "r²SCAN", "starting_structure": "a calculated one from the Alexandria database"}, "ground_state": {"method": "r²SCAN", "program": "our DFT code", "energy_above_hull_meV_per_atom": 57, "magnetic_order": "none"}, "run_times": {"this_property": ["Our DFT code, r²SCAN single point with Bader charges (7 atoms, 810 k-points): 25 s on 4 vCPUs (AMD EPYC)."]}}